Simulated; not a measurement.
{"formula": "ZnSiN2", "space_group": "Pna2_1", "property": "the band gap in LAK, TASK, mTASK or HLE17, semilocal stand-ins for a hybrid", "method": {"name": "a meta-GGA made for gaps, starting from the crystal as relaxed in r²SCAN", "program": "VASP 6.6.1", "settings": {"functional": "mTASK"}, "run_in": "mTASK", "in_general": "Each meta-GGA is self-consistent on the ground state's structure and magnetic order, without spin–orbit coupling. Against measured gaps, our mean signed errors for s–p semiconductors and for insulators over 4.5 eV were: TASK +0.1 and −0.5 eV, mTASK +0.4 and +0.5, LAK −0.2 and −2.4, HLE17 −0.3 and −1.7, and r²SCAN −0.6 and −2.5. All were low for oxides with empty d shells, and TASK averaged −0.7 in oxides and fluorides. VASP gives the levels, and our own scripts find the band edges. Any check in GPAW calls Libxc through a wrapper of our own for LAK and HLE17, and makes some of its PAW files afresh."}, "values": {"band_gap_in_mTASK_in_eV": 4.56, "excess_of_the_least_direct_gap_over_the_band_gap_in_mTASK_in_eV": 0.29}, "structure": {"cell": {"a": 5.235, "b": 6.254, "c": 5.022}, "sites": [["Zn", "4a", 0.0836, 0.1245, 0], ["Si", "4a", 0.0727, 0.6251, 0.001], ["N", "4a", 0.0555, 0.5988, 0.3469], ["N", "4a", 0.1077, 0.1519, 0.4055]], "relaxed_in": "r²SCAN", "starting_structure": "a calculated one from the Materials Project"}, "notes_on_the_results": {"notes": ["Band gap in mTASK, by VASP, on the structure that r²SCAN gave: 4.56 eV, indirect, from the zone-boundary point k = (0, 0.5, 0.5) to Γ. The least direct gap is 4.85 eV, at Γ. Here k is in the reciprocal axes of the conventional cell.", "Band gap in r²SCAN itself, by our DFT code in the ground state: 3.87 eV, indirect, from the zone-boundary point k = (0, 0.5, 0.5) to Γ."]}, "run_times": {"this_calculation": ["VASP, mTASK ground state and band-edge search (16 atoms, 72 k-points): 6.1 min on 16 vCPUs (AMD EPYC)."]}}